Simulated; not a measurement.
{"formula": "Hf5C4N", "space_group": "Immm", "property": "optical response and colour of a metal", "method": {"name": "r²SCAN", "program": "dft", "known_error": "In our tests on 21 metals, its reflectance near 633 nm missed the measured one by 4 percentage points in the median, but by 19 to 28 in copper, TiN and AuAl₂, and in an earlier test by 38 in VN."}, "notes": ["The spectrum is that of independent particles, without local fields or spin–orbit coupling. The free electrons' damping isn't calculated, but taken as 0.1 eV. The transitions between bands are smeared by 0.1 eV, and their lifetimes, which would smooth peaks and dips, are left out.", "A reflectance is a flat surface's at normal incidence, and the colour is that of its mirror reflection in daylight. They and ε are means over polarisations. The film is free-standing and has that mean ε, and the sunlight is AM1.5G. The sphere is far smaller than the wavelength, and a value for a range is a mean over photon energy.", "The lowest plasmon is taken as the first energy at which ε₁ rises through zero with an ε₂ under 2, or under 5 if that zero is sharp. The strongest peak of energy loss can lie far higher. Over 8 eV ε₁ often grazes zero, so the plasmon can be many eV wide, and another zero could have counted. Its energy hasn't been tested against measurement."], "structure": {"cell": {"a": 3.268, "b": 4.615, "c": 16.346}, "sites": [["Hf", "2a", 0, 0, 0], ["Hf", "4i", 0, 0, 0.2], ["Hf", "4i", 0, 0, 0.3982], ["C", "4j", 0.5, 0, 0.0986], ["C", "4j", 0.5, 0, 0.3018], ["N", "2d", 0.5, 0, 0.5]], "relaxed_in": "r²SCAN", "starting_structure": "a calculated one from the Alexandria database"}, "values": {"unscreened_plasma_energy_of_free_electrons_eV": 4.55, "least_unscreened_plasma_energy_over_polarisations_eV": 3.93, "polarisation_of_plasmon_and_onset": "along b", "lowest_plasmon_eV": 21.75, "interband_onset_eV": null, "reflectance_percent": {"450 nm": 36, "550 nm": 37, "633 nm": 37, "650 nm": 36}, "permittivity_at_633_nm": {"ε1": 6.6, "ε2": 10}, "interband_ε2": {"0.5 eV": 19, "0.75 eV": 9.9, "1 eV": 6.2, "1.25 eV": 9.0, "1.5 eV": 8.6, "2 eV": 10, "3 eV": 9.2, "5 eV": 8.3}, "colour_CIELAB": {"L*": 67, "a*": 0, "b*": 2, "C*": 2}, "sunlight_absorbed_by_an_opaque_piece_percent": 56, "daylight_through_a_10_nm_film_percent": 39, "width_of_hyperbolic_range_eV": 0.0, "absorption_of_a_small_sphere_in_water_um2_per_um3": {"400 to 700 nm": 14, "700 to 1350 nm": 11}, "mean_interband_ε2_from_800_to_2500_nm": 9.6}, "ground_state": {"method": "r²SCAN", "program": "dft", "energy_above_hull_meV_per_atom": 0, "magnetic_order": "none"}, "notes_on_the_results": {"notes": ["The free electrons' plasma energy is 4.55 eV (4.6 along a, 5.1 along b and 3.9 along c). The plasmon is given for light polarised along b, where the crystal conducts best. That polarisation's ε₁ first rises through zero at 1.22 eV, but with an ε₂ of 9.3 that is too damped to count as a plasmon. The lowest zero that is sharp, or has little loss, is the plasmon at 21.75 eV.", "Up to 8 eV, the mean ε₂ of the transitions between bands has a local peak of 11 at 2.1 eV. For light polarised along b, the ε₂ of the transitions between bands is already over 1 at 0.3 eV, the lowest energy that is looked at, so no onset is given. A clear window, in which it stays under 1 just above the plasmon, is looked for only where the plasmon lies under 5 eV.", "At 633 nm, depending on the polarisation, it reflects 35% along a, 37% along b and 38% along c, a contrast of 3 points.", "Between 0.5 and 5 eV, a small sphere of it in water absorbs with its most prominent peak at 1.06 eV, where its cross-section for each volume is 14 μm² per μm³ and ε is −3.6 + 6.8i for the polarisation that absorbs most. By 5 eV that cross-section has risen further, to 34. The sphere's plasmon needs ε₁ near −3.5 and a small ε₂.", "From 1.15 eV to 1.25 eV, ε₁ is negative for one polarisation and positive for another. But to count as hyperbolic it has to be larger in size than ε₂ in both, and no such range is 0.05 eV wide. Within that stretch it comes nearest at 1.18 eV, where ε is −0.93 + 11i along a, −0.40 + 9.0i along b and 0.95 + 9.1i along c."]}, "run_times": {"this_property": ["r²SCAN single point with independent-particle optics (10 atoms, 480 k-points, 65 empty bands): 88 min on 4 vCPUs (AMD EPYC)."]}}